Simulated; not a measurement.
{"material": "Os(0001) on TaC(001) (rock salt structure)", "family": "metal films on conducting carbides and nitrides", "design": {"metal": "Os(0001)", "substrate": "TaC(001)"}, "interface": "Os(0001) on TaC(001) (rock salt structure)", "metal_structure": "hcp", "model": "A clean film on a clean face, at 0 K. It is strained to a common cell with at least six of its atoms to a layer, and never to a smaller one or a multiple of that, even where the two lattices match, so it usually meets the face at many different sites. The work of adhesion is the work to part them, or twice the metal's surface energy if that is less. The contact angle follows from it by the Young–Dupré equation.", "method": "r²SCAN+rVV10 with PAW at 450 eV, in the DFT code. The learned potential PET-MAD searched for the face's reconstruction and the film's placing, and DFT relaxed the lowest that it found, with the ceramic's lower half held and the film's outer layers rigid. There is no dipole correction. Each material's crystal and surface energy, and an insulator's band edges, were calculated once beforehand, and aren't among this design's timed runs.", "check_against_measurements": {"summary": "The work of adhesion was compared with published wetting, mostly read at second hand (Samsonov 1980, Xiao 1996, Nicholas 1998, Frage 2002, and others). Nearly all is of liquid drops, whose works were divided by 0.78, the median ratio of the liquids' measured tensions to the calculated surface energies. Only six pairs on these crystals were scored, too few for a verdict. Changes between Ag, Cu, Co and Ni on TiN were 0.89 J/m² off, against 1.68 for predicting none. The one change of substrate was 2.7 J/m² off, against a single doubtful angle for Co on ZrN, so the least change is supported only for a change of metal. On TiN and TiC, Ag, Cu, Co and Sn came out 0.5 to 1.2 J/m² too high. Pairs that reacted in the laboratory or were disputed were left out, though some are allowed here, such as Co on TiC. The angle was not scored, and the height is unchecked. Those six are all on the rock salt structure. Two that were found later, Cu on Mo₂C and Ag on Ti₂SnC, were missed by 0.1 and 0.2 J/m². The second was calculated to wet fully, so its value is just twice silver's surface energy. The other structures are unchecked, as are films of Sb, Bi and compounds.", "properties": {"work of adhesion": {"bar": "missed, with an error in a change of 1.30 J/m² where at most 0.45 was allowed, on 4 independent changes where 8 were needed", "least_change_taken_as_resolved": "1.5 J/m²"}}}, "work_of_adhesion_J_per_m2": 3.82, "work_to_part_J_per_m2": 3.82, "work_to_part_before_sides_relax_J_per_m2": 4.72, "work_to_part_by_PET_MAD_J_per_m2": 2.76, "given_back_as_sides_relax_J_per_m2": {"film": 0.54, "ceramic": 0.36}, "contact_angle_degrees": 87, "metal_surface_energy_J_per_m2": 3.64, "ceramic_surface_energy_mean_of_both_faces_J_per_m2": 2.14, "first_layer_above_highest_ceramic_atom_angstrom": 2.12, "first_layer_to_nearest_ceramic_atom": {"Os–C": {"least_angstrom": 2.18, "mean_angstrom": 2.49, "film_atoms": 15, "film_atoms_near_the_least": 10, "near_means_within_angstrom": 0.35}, "Os–Ta": {"least_angstrom": 2.51, "mean_angstrom": 2.68, "film_atoms": 15, "film_atoms_near_the_least": 15, "near_means_within_angstrom": 0.35}}, "in_the_top_angstrom_of_a_cell_of_the_bare_face": "1 C and 1 Ta", "area_angstrom2": 99.2, "film_principal_strains": [0.0318, -0.0072], "angle_as_laid_between_film_shortest_in_plane_bond_and_face_shortest_repeat_degrees": 4.4, "k_mesh": [3, 3, 1], "structure_relaxed_by_PET_MAD": {"cell_angstrom": [[3.15, 9.449, 0.0], [-9.449, 3.15, 0.0], [0.0, 0.0, 26.493]], "elements": ["C", "C", "C", "C", "C", "C", "C", "C", "C", "C", "Ta", "Ta", "Ta", "Ta", "Ta", "Ta", "Ta", "Ta", "Ta", "Ta", "C", "C", "C", "C", "C", "C", "C", "C", "C", "C", "Ta", "Ta", "Ta", "Ta", "Ta", "Ta", "Ta", "Ta", "Ta", "Ta", "C", "C", "C", "C", "C", "C", "C", "C", "C", "C", "Ta", "Ta", "Ta", "Ta", "Ta", "Ta", "Ta", "Ta", "Ta", "Ta", "C", "C", "C", "C", "C", "C", "C", "C", "C", "C", "Ta", "Ta", "Ta", "Ta", "Ta", "Ta", "Ta", "Ta", "Ta", "Ta", "Os", "Os", "Os", "Os", "Os", "Os", "Os", "Os", "Os", "Os", "Os", "Os", "Os", "Os", "Os", "Os", "Os", "Os", "Os", "Os", "Os", "Os", "Os", "Os", "Os", "Os", "Os", "Os", "Os", "Os", "Os", "Os", "Os", "Os", "Os", "Os", "Os", "Os", "Os", "Os", "Os", "Os", "Os", "Os", "Os", "Os", "Os", "Os", "Os", "Os", "Os", "Os", "Os", "Os", "Os", "Os", "Os", "Os", "Os", "Os"], "positions_angstrom": [[-4.726, 4.724, 5.5], [-4.726, 7.873, 5.5], [-4.726, 11.023, 5.5], [-1.576, 4.724, 5.5], [-1.576, 7.873, 5.5], [-1.576, 11.023, 5.5], [-7.875, 4.724, 5.5], [1.574, 4.724, 5.5], [1.574, 7.873, 5.5], [-1.576, 1.574, 5.5], [-6.3, 3.149, 5.703], [-6.3, 6.298, 5.703], [-6.3, 9.448, 5.703], [-3.15, 3.149, 5.703], [-3.15, 6.298, 5.703], [-3.15, 9.448, 5.703], [3.149, 9.448, 5.703], [-0.001, 3.149, 5.703], [-0.001, 6.298, 5.703], [-0.001, 9.448, 5.703], [-6.299, 3.15, 7.799], [-6.299, 6.299, 7.799], [-6.299, 9.449, 7.799], [-3.15, 3.15, 7.799], [-3.15, 6.299, 7.799], [-3.15, 9.449, 7.799], [0.0, 0.0, 7.799], [0.0, 3.15, 7.799], [0.0, 6.299, 7.799], [-0.0, 9.449, 7.799], [-4.724, 4.724, 7.799], [-4.724, 7.874, 7.799], [-4.724, 11.024, 7.799], [-1.575, 4.724, 7.799], [-1.575, 7.874, 7.799], [-4.724, 1.575, 7.799], [-7.874, 4.724, 7.799], [1.575, 4.724, 7.799], [1.575, 7.874, 7.799], [-1.575, 1.575, 7.799], [-4.718, 4.728, 10.047], [-4.729, 7.879, 10.04], [-4.722, 11.017, 10.002], [-1.579, 4.727, 10.045], [-1.572, 7.876, 10.025], [-4.718, 1.564, 10.002], [-7.863, 4.726, 10.038], [1.572, 4.723, 10.038], [1.578, 7.871, 10.025], [-1.564, 1.573, 10.023], [-6.284, 3.146, 10.003], [-6.292, 6.31, 10.052], [-6.314, 9.438, 9.988], [-3.132, 3.145, 10.002], [-3.156, 6.317, 10.02], [-3.154, 9.432, 9.975], [0.002, -0.003, 10.005], [0.014, 3.155, 10.034], [-0.001, 6.297, 10.002], [0.01, 9.436, 9.986], [-6.285, 3.108, 12.248], [-6.284, 6.29, 12.421], [-6.335, 9.482, 12.344], [-3.139, 3.105, 12.33], [-3.163, 6.33, 12.313], [-3.136, 9.459, 12.341], [3.176, 9.409, 12.244], [0.013, 3.135, 12.52], [-0.038, 6.349, 12.262], [0.042, 9.443, 12.258], [-4.651, 4.671, 12.202], [-4.736, 7.906, 12.232], [-4.712, 10.998, 12.148], [-1.475, 4.752, 12.218], [-1.631, 7.902, 12.206], [-1.588, 10.985, 12.154], [-7.881, 4.66, 12.187], [1.643, 4.737, 12.219], [1.546, 7.874, 12.2], [-1.611, 1.557, 12.177], [0.671, 9.33, 14.405], [-0.438, 11.847, 14.444], [-3.201, 12.064, 14.332], [-5.992, 12.242, 14.345], [0.941, 14.062, 14.713], [-1.772, 14.32, 14.759], [-4.442, 14.523, 14.736], [2.294, 11.597, 14.615], [2.605, 16.249, 14.39], [-0.192, 16.472, 14.427], [-3.001, 16.707, 14.502], [3.673, 13.771, 14.574], [1.116, 18.975, 14.482], [-1.513, 19.144, 14.545], [-4.135, 19.217, 14.487], [2.176, 9.924, 16.623], [0.937, 12.42, 16.714], [-1.79, 12.618, 16.676], [-4.53, 12.838, 16.655], [2.418, 14.793, 16.689], [-0.324, 15.038, 16.748], [-3.056, 15.25, 16.772], [-5.788, 15.418, 16.755], [3.888, 17.077, 16.595], [1.173, 17.277, 16.617], [-1.56, 17.483, 16.658], [-4.308, 17.7, 16.665], [-0.559, 10.168, 16.619], [-3.276, 10.393, 16.653], [-2.85, 20.042, 16.635], [0.789, 9.24, 18.837], [-0.47, 11.759, 18.837], [-3.2, 11.969, 18.837], [-5.93, 12.179, 18.837], [0.999, 14.069, 18.837], [-1.73, 14.279, 18.837], [-4.46, 14.489, 18.837], [2.259, 11.549, 18.837], [2.469, 16.379, 18.837], [-0.26, 16.589, 18.837], [-2.99, 16.799, 18.837], [3.729, 13.859, 18.837], [1.209, 18.898, 18.837], [-1.52, 19.108, 18.837], [-4.25, 19.318, 18.837], [2.189, 9.94, 20.993], [0.929, 12.459, 20.993], [-1.8, 12.669, 20.993], [-4.53, 12.879, 20.993], [2.399, 14.769, 20.993], [-0.33, 14.979, 20.993], [-3.06, 15.189, 20.993], [-5.79, 15.399, 20.993], [3.869, 17.079, 20.993], [1.139, 17.289, 20.993], [-1.59, 17.499, 20.993], [-4.32, 17.709, 20.993], [-0.54, 10.15, 20.993], [-3.27, 10.359, 20.993], [-2.85, 20.018, 20.993]]}, "structure_relaxed_by_DFT": {"cell_angstrom": [[3.15, 9.449, 0.0], [-9.449, 3.15, 0.0], [0.0, 0.0, 26.493]], "elements": ["C", "C", "C", "C", "C", "C", "C", "C", "C", "C", "Ta", "Ta", "Ta", "Ta", "Ta", "Ta", "Ta", "Ta", "Ta", "Ta", "C", "C", "C", "C", "C", "C", "C", "C", "C", "C", "Ta", "Ta", "Ta", "Ta", "Ta", "Ta", "Ta", "Ta", "Ta", "Ta", "C", "C", "C", "C", "C", "C", "C", "C", "C", "C", "Ta", "Ta", "Ta", "Ta", "Ta", "Ta", "Ta", "Ta", "Ta", "Ta", "C", "C", "C", "C", "C", "C", "C", "C", "C", "C", "Ta", "Ta", "Ta", "Ta", "Ta", "Ta", "Ta", "Ta", "Ta", "Ta", "Os", "Os", "Os", "Os", "Os", "Os", "Os", "Os", "Os", "Os", "Os", "Os", "Os", "Os", "Os", "Os", "Os", "Os", "Os", "Os", "Os", "Os", "Os", "Os", "Os", "Os", "Os", "Os", "Os", "Os", "Os", "Os", "Os", "Os", "Os", "Os", "Os", "Os", "Os", "Os", "Os", "Os", "Os", "Os", "Os", "Os", "Os", "Os", "Os", "Os", "Os", "Os", "Os", "Os", "Os", "Os", "Os", "Os", "Os", "Os"], "positions_angstrom": [[-4.726, 4.724, 5.5], [-4.726, 7.873, 5.5], [-4.726, 11.023, 5.5], [-1.576, 4.724, 5.5], [-1.576, 7.873, 5.5], [-1.576, 11.023, 5.5], [-7.875, 4.724, 5.5], [1.574, 4.724, 5.5], [1.574, 7.873, 5.5], [-1.576, 1.574, 5.5], [-6.3, 3.149, 5.703], [-6.3, 6.298, 5.703], [-6.3, 9.448, 5.703], [-3.15, 3.149, 5.703], [-3.15, 6.298, 5.703], [-3.15, 9.448, 5.703], [3.149, 9.448, 5.703], [-0.001, 3.149, 5.703], [-0.001, 6.298, 5.703], [-0.001, 9.448, 5.703], [-6.299, 3.15, 7.799], [-6.299, 6.299, 7.799], [-6.299, 9.449, 7.799], [-3.15, 3.15, 7.799], [-3.15, 6.299, 7.799], [-3.15, 9.449, 7.799], [0.0, 0.0, 7.799], [0.0, 3.15, 7.799], [0.0, 6.299, 7.799], [0.0, 9.449, 7.799], [-4.724, 4.724, 7.799], [-4.724, 7.874, 7.799], [-4.724, 11.024, 7.799], [-1.575, 4.724, 7.799], [-1.575, 7.874, 7.799], [-4.724, 1.575, 7.799], [-7.874, 4.724, 7.799], [1.575, 4.724, 7.799], [1.575, 7.874, 7.799], [-1.575, 1.575, 7.799], [-4.72, 4.721, 10.057], [-4.729, 7.861, 10.025], [-4.725, 11.021, 10.011], [-1.575, 4.714, 10.045], [-1.576, 7.871, 10.025], [-4.725, 1.57, 10.012], [-7.867, 4.723, 10.054], [1.575, 4.715, 10.032], [1.571, 7.867, 10.027], [-1.569, 1.571, 10.031], [-6.289, 3.146, 9.999], [-6.296, 6.292, 10.031], [-6.309, 9.443, 9.984], [-3.142, 3.14, 9.981], [-3.149, 6.307, 9.996], [-3.159, 9.438, 9.984], [0.004, -0.014, 9.976], [0.009, 3.142, 9.994], [-0.012, 6.3, 9.976], [0.005, 9.439, 9.971], [-6.284, 3.113, 12.238], [-6.294, 6.338, 12.318], [-6.349, 9.474, 12.299], [-3.157, 3.097, 12.282], [-3.166, 6.349, 12.251], [-3.145, 9.455, 12.366], [3.182, 9.401, 12.22], [-0.004, 3.143, 12.383], [-0.048, 6.344, 12.231], [0.046, 9.427, 12.235], [-4.628, 4.702, 12.26], [-4.733, 7.907, 12.209], [-4.72, 11.002, 12.173], [-1.473, 4.744, 12.237], [-1.609, 7.897, 12.218], [-1.602, 10.989, 12.179], [-7.928, 4.661, 12.243], [1.621, 4.749, 12.219], [1.552, 7.867, 12.216], [-1.641, 1.541, 12.205], [0.717, 9.285, 14.387], [-0.406, 11.787, 14.439], [-3.165, 11.995, 14.346], [-5.942, 12.184, 14.344], [0.991, 13.997, 14.703], [-1.736, 14.227, 14.755], [-4.413, 14.43, 14.736], [2.329, 11.523, 14.612], [2.637, 16.172, 14.372], [-0.173, 16.396, 14.391], [-2.977, 16.611, 14.448], [3.717, 13.702, 14.583], [1.164, 18.919, 14.448], [-1.461, 19.055, 14.472], [-4.096, 19.125, 14.443], [2.196, 9.849, 16.616], [0.972, 12.354, 16.704], [-1.76, 12.546, 16.679], [-4.505, 12.763, 16.658], [2.452, 14.714, 16.677], [-0.282, 14.942, 16.724], [-3.014, 15.149, 16.755], [-5.743, 15.323, 16.745], [3.928, 17.001, 16.579], [1.211, 17.208, 16.612], [-1.536, 17.417, 16.643], [-4.273, 17.624, 16.653], [-0.534, 10.085, 16.61], [-3.253, 10.295, 16.622], [-2.81, 19.94, 16.598], [0.818, 9.159, 18.774], [-0.442, 11.679, 18.774], [-3.171, 11.888, 18.774], [-5.901, 12.098, 18.774], [1.028, 13.988, 18.774], [-1.702, 14.198, 18.774], [-4.431, 14.408, 18.774], [2.288, 11.469, 18.774], [2.498, 16.298, 18.774], [-0.232, 16.508, 18.774], [-2.961, 16.718, 18.774], [3.758, 13.778, 18.774], [1.238, 18.818, 18.774], [-1.492, 19.028, 18.774], [-4.221, 19.238, 18.774], [2.218, 9.859, 20.93], [0.958, 12.378, 20.93], [-1.772, 12.588, 20.93], [-4.501, 12.798, 20.93], [2.428, 14.688, 20.93], [-0.302, 14.898, 20.93], [-3.031, 15.108, 20.93], [-5.761, 15.318, 20.93], [3.898, 16.998, 20.93], [1.168, 17.208, 20.93], [-1.562, 17.418, 20.93], [-4.291, 17.628, 20.93], [-0.512, 10.069, 20.93], [-3.241, 10.279, 20.93], [-2.821, 19.938, 20.93]]}, "run_times": ["search of a film's placings with PET-MAD (140 atoms): 61 s on 16 vCPUs (Intel Xeon).", "r²SCAN+rVV10 relaxation of a slab, 5 runs (60 to 140 atoms): 52 to 660 s each on 16 vCPUs (AMD EPYC)."]}